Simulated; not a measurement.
{"formula": "Fe(SeO4)F", "space_group": "C2/c", "property": "lattice thermal conductivity", "of": {"temperature_K": 300}, "method": {"name": "the phonons' Boltzmann equation with three-phonon, four-phonon and isotope scattering but none by spins, and wave-like tunnelling between branches, on forces from r²SCAN+U", "program": "The DFT code, phono3py 4.13 and FourPhonon 1.3, with our own scripts for the force constants", "known_error": "In our test of r²SCAN near 300 K on 44 crystals that are bonded in three dimensions, it lay typically 13% above single crystals' measured values and 50% above polycrystals', and one in ten was off by a factor of 2. None of those was a metal or a magnet, or held hydrogen."}, "notes": ["The crystal is taken as perfectly ordered, and any mixing of its elements on one kind of site, as in a solid solution, would usually lower the conductivity, and greatly if their masses differ widely.", "The conductivity is a mean over directions, for the perfect lattice as it is at 0 K, whether or not that survives to this temperature.", "The force constants were fitted to the forces in 50 randomly displaced supercells, with Born charges found by perturbation theory with PBEsol+U, on the crystal as relaxed in that, with a U of 3.5 eV on Fe.", "The forces are those of the antiferromagnetic state that was calculated, at 0 K. Heat that the spins carry is left out, and so is their scattering of phonons. That scattering would lower the lattice's part, above all where the spins are disordered. In our test at 300 K, MnF₂, MnO and MnTe, and NiO and Fe₂O₃ with a U, came out at 0.7 to 1.4 times their measured conductivities, but Cr₂O₃ at 3.4 times.", "The strongest bonds set the cubic forces' share, which says little of a loosely held atom.", "The carriers' medians are weighted by the heat that each mode carries, and that of the free path needn't be the product of the other two. These medians follow whichever modes still carry the heat, so more scattering can raise them.", "The carriers' speed along a direction is only its part that way, and the figures that name no direction are of the mean.", "Branches are counted from the lowest at each wavevector.", "The phonons' mesh has 686 wavevectors, and a listed mode's share of the heat is that of all its equivalent wavevectors together. The modes nearest Γ also stand for the longer waves that the mesh misses, so their shares, and those of the lowest frequencies, depend on the mesh. The four-phonon rates are sampled at random, so the lifetime and share of a mode that is scattered mostly that way can be far off.", "Tunnelling between branches is in the conductivity, and is left out of the shares of the heat and of the medians.", "An element's sites are numbered in the order in which the structure lists them.", "The heat capacity and the diffusivity too are the vibrations' alone.", "Wavevectors q are in the reciprocal axes of the conventional cell.", "The remaining notes are on the crystal's structure and ground state.", "In our tests on oxides, the gap in r²SCAN with a U missed measured ones by 0.5 eV on average, and was about as often too wide as too narrow.", "r²SCAN+U can choose the wrong magnetic order, or give one to a crystal that really has none."], "values": {"conductivity_W_per_m_K": 3.8, "conductivity_by_axis_W_per_m_K": {"a": 4.8, "b": 2.0, "c": 4.6}, "principal_conductivities_W_per_m_K": [2.0, 4.5, 4.9], "isotopically_pure_conductivity_W_per_m_K": 3.8, "conductivity_in_100_nm_grains_W_per_m_K": 3.1, "conductivity_by_axis_within_one_100_nm_grain_W_per_m_K": {"a": 3.7, "b": 1.6, "c": 3.8}, "frequency_below_which_heat_is_carried_in_100_nm_grains_cm-1": {"50%": 81, "90%": 312}, "percent_of_heat_by_the_lowest_three_branches_in_100_nm_grains": 57, "lattice_thermal_diffusivity_mm2_per_s": 1.6, "isochoric_heat_capacity_MJ_per_m3_K": 2.39, "heat_carriers": {"median_free_path_nm": 11, "median_speed_km_per_s": 2.8, "median_lifetime_ps": 4.3, "percent_of_heat_capacity_that_carries_half_the_heat": 1.5}, "heat_carriers_along_the_best_direction": {"median_speed_km_per_s": 2.6, "median_lifetime_ps": 5.6, "percent_of_heat_capacity_that_carries_half_the_heat": 0.65}, "heat_carriers_along_the_worst_direction": {"median_speed_km_per_s": 1.5, "median_lifetime_ps": 3.7, "percent_of_heat_capacity_that_carries_half_the_heat": 1.1}, "frequency_below_which_heat_is_carried_cm-1": {"50%": 63, "90%": 282}, "percent_of_heat_by_frequency_cm-1": {"0 to 50": 35, "50 to 100": 34, "100 to 150": 10, "150 to 200": 4, "200 to 250": 4, "250 to 300": 4, "300 to 350": 5, "over 350": 4}, "percent_of_heat_by_branch": {"1": 18, "2": 29, "3": 18, "4": 5, "5": 3, "6": 2, "7 to 42": 24}, "modes_that_carry_the_most_heat": [{"branch": 2, "at": "q = (0, 1/7, 1/7)", "equivalent_wavevectors": 4, "frequency_cm-1": 35, "speed_km_per_s": 4.7, "lifetime_ps": 18, "percent_of_heat": 2.5}, {"branch": 2, "at": "q = (1/7, 0, −1/7)", "equivalent_wavevectors": 2, "frequency_cm-1": 30, "speed_km_per_s": 5.0, "lifetime_ps": 25, "percent_of_heat": 2.2}, {"branch": 2, "at": "q = (0, 0, 1/7)", "equivalent_wavevectors": 2, "frequency_cm-1": 28, "speed_km_per_s": 5.2, "lifetime_ps": 22, "percent_of_heat": 2.2}, {"branch": 3, "at": "q = (0, 0, 1/7)", "equivalent_wavevectors": 2, "frequency_cm-1": 43, "speed_km_per_s": 5.7, "lifetime_ps": 18, "percent_of_heat": 2.1}, {"branch": 1, "at": "q = (1/7, 0, 0)", "equivalent_wavevectors": 2, "frequency_cm-1": 21, "speed_km_per_s": 2.8, "lifetime_ps": 64, "percent_of_heat": 1.9}, {"branch": 2, "at": "q = (1/7, 1/7, −1/7)", "equivalent_wavevectors": 4, "frequency_cm-1": 35, "speed_km_per_s": 4.1, "lifetime_ps": 17, "percent_of_heat": 1.8}, {"branch": 2, "at": "q = (0, 1/7, 0)", "equivalent_wavevectors": 2, "frequency_cm-1": 20, "speed_km_per_s": 3.0, "lifetime_ps": 56, "percent_of_heat": 1.8}, {"branch": 3, "at": "q = (1/7, 0, −1/7)", "equivalent_wavevectors": 2, "frequency_cm-1": 44, "speed_km_per_s": 5.7, "lifetime_ps": 12, "percent_of_heat": 1.4}], "heat_capacity_weighted_anharmonic_linewidth_percent_of_frequency": 2.8, "cubic_forces_at_classical_thermal_displacements_percent_of_harmonic": 16, "four_phonon_percent_of_heat_carrying_phonons_scattering": 19, "tunnelling_percent_of_conductivity": 11}, "structure": {"cell": {"a": 7.587, "b": 7.308, "c": 7.513, "beta": 120.13}, "sites": [["Fe", "4a", 0, 0, 0], ["Se", "4e", 0, 0.3881, 0.25], ["O", "8f", 0.0185, 0.2639, 0.4416], ["O", "8f", 0.1975, 0.4757, 0.8385], ["F", "4e", 0, 0.9303, 0.25]], "relaxed_in": "r²SCAN+U (U = 2.5 eV on Fe)", "starting_structure": "a calculated one, made by putting other elements into a structure from the Materials Project or the Crystallography Open Database and relaxing it with the learned potential PET-OMat"}, "ground_state": {"method": "r²SCAN+U", "program": "dft", "energy_above_hull_meV_per_atom": 0, "magnetic_order": "antiferromagnetic"}, "notes_on_the_results": {"notes": ["The direction of the lowest principal value lies along b.", "The conductivity would be 27% higher without four-phonon scattering, and unchanged in the relaxation-time approximation.", "Our own correction for the longest sound waves, which phono3py's mesh samples poorly, gives 11% of the conductivity.", "The grains' walls are taken to scatter every phonon. The conductivity in grains includes 0.44 W/(m K) of tunnelling, which was calculated again with the walls' scattering added to the modes' widths. The values by axis within one grain include tunnelling.", "Tunnelling isn't calculated again for the mean values without four-phonon scattering and with one isotope of each element, but is held at 0.43 W/(m K).", "By the fitted force constants, the lowest optical mode at Γ is 77 cm⁻¹, with 59% of its kinetic energy on O (30% on O2 and 29% on O1), 24% on Se and 18% on F; and the lowest mode of the waves that double the cell, at q = (1/2, 1/2, 0), is 46 cm⁻¹, with 35% of its kinetic energy on Fe, 32% on O (17% on O1 and 15% on O2) and 23% on Se. A mode can be low because its atoms are heavy, so these shares needn't show which atom is held most loosely.", "A separate calculation of its harmonic spectrum, by frozen waves, found no imaginary mode at its own wavevectors."]}, "run_times": {"this_property": ["Drawing of randomly displaced supercells: 2 s on 4 vCPUs (Intel Xeon).", "r²SCAN+U single point, 54 runs (spin-polarised): from 14 s (84 atoms, 2 k-points) to 88 s (140 atoms, 2×2×2 k-mesh) on 16 vCPUs (AMD EPYC), summing to 33 min.", "PBEsol+U single point (28 atoms, 36 k-points, spin-polarised): 17 s on 4 vCPUs (AMD EPYC).", "PBEsol+U single point (28 atoms, 5×5×5 k-mesh, spin-polarised): 17 s on 16 vCPUs (AMD EPYC).", "PBEsol+U relaxation (28 atoms, 36 k-points, spin-polarised, 6 steps): 18 s on 16 vCPUs (AMD EPYC).", "PBEsol+U single point with band energies, 3 runs (28 atoms, 5×5×5 k-mesh, spin-polarised): from 18 s (bands at 11 k-points) to 34 s (bands at 75 k-points) on 16 vCPUs (AMD EPYC), summing to 72 s.", "PBEsol+U DFPT permittivity and Born charges with their ground state (28 atoms, 48 k-points, further k-points of its own for the field's response, spin-polarised): 90 s on 16 vCPUs (AMD EPYC).", "phono3py and FourPhonon, phonon Boltzmann transport with three-phonon scattering and randomly sampled four-phonon processes, after a fit of force constants to given forces (14 atoms, 686 three-phonon q-points): 6.2 min on 16 vCPUs (Intel Xeon).", "Together these used 11 vCPU-hours."]}}